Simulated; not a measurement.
{"formula": "La3AgIn2", "space_group": "P4/mmm", "property": "orbital make-up of the electronic states", "method": {"name": "r²SCAN, with Löwdin's projections of the states", "program": "our DFT code", "known_error": "In our tests on 61 crystals, our DFT code and VASP agreed within 0.05 eV on a centre and 1 point on a share nine times in ten, but another choice of orbitals often changes a share by 10 to 60% of itself, and typically moves a centre by 0.1 eV, or by 0.3 for an early metal's d and 0.7 for a metal's p."}, "notes": ["Our DFT code projects the states on free atoms' orbitals, made orthogonal by Löwdin's method, and our own script averages over energy, so counts and shares are approximate.", "A shell's centre is the mean energy of the middle 80% of its filled states, over all its element's atoms, and its marks are the means around their 10% and 90% points. Its count includes its share of the bonds, so a formally empty shell has one too.", "Energies are from the Fermi level, and states are counted down to −12 eV, or −17 for La 5d, In 5s and In 5p. A shell may have gaps between its marks, so its centre is a mean and needn't be a level. Weight in a distant band can pull a mark far out, and the centre too.", "Densities of states are of both spins, and are converged to about 5%, except beside narrow peaks and in dips. Those at the Fermi level are averaged over about 0.1 eV, so beside a steep edge they take in its tail.", "The rest of the states lies in shells that aren't named, such as most elements' outer s, or in no orbital, as between the atoms. Most metals' empty p shells aren't projected on, so their neighbours' counts and shares take in part of that weight.", "The d shell of La is wide enough to take in part of the neighbours' states, so its weight in the filled states and at the Fermi level can be too high.", "The f shell of La is empty in the free atom, so its count is mixed in from other states, and its weight in the filled states and at the Fermi level depends much on the projection.", "These states are calculated without spin–orbit coupling, which would split In 5p."], "caution": "The crystal's structure or ground state is in some doubt; see the notes after the results.", "values": {"filled_shells": {"La 5d": {"electrons_per_atom": 2.2, "centre_eV": -1.66, "lower_mark_eV": -5.1, "upper_mark_eV": -0.2}, "La 4f": {"electrons_per_atom": 0.1, "centre_eV": -1.1, "lower_mark_eV": -4.2, "upper_mark_eV": -0.2}, "Ag 4d": {"electrons_per_atom": 9.7, "centre_eV": -4.99, "lower_mark_eV": -5.2, "upper_mark_eV": -4.7}, "In 5s": {"electrons_per_atom": 1.2, "centre_eV": -5.27, "lower_mark_eV": -6.2, "upper_mark_eV": -3.4}, "In 5p": {"electrons_per_atom": 2.0, "centre_eV": -1.38, "lower_mark_eV": -3.7, "upper_mark_eV": -0.4}}, "states_at_the_fermi_level_per_eV_per_atom": 0.69, "mean_states_per_eV_per_atom_in_ranges_from_the_fermi_level": {"−1.5 to 0 eV": 0.77, "−0.3 to 0 eV": 0.81, "0 to 0.3 eV": 0.71, "0 to 1.5 eV": 1.11}, "shares_at_the_fermi_level_percent": {"La 5d": 65, "In 5p": 17, "La 4f": 6, "In 5s": 2, "Ag 4d": 1, "the rest": 9}, "states_at_the_fermi_level_per_eV_per_atom_of_its_element": {"La 5d": 0.89, "La 4f": 0.089, "Ag 4d": 0.058, "In 5s": 0.035, "In 5p": 0.34}}, "structure": {"cell": {"a": 3.76, "c": 12.664}, "sites": [["La", "1a", 0, 0, 0], ["La", "2g", 0, 0, 0.3435], ["Ag", "1d", 0.5, 0.5, 0.5], ["In", "2h", 0.5, 0.5, 0.1747]], "relaxed_in": "r²SCAN", "starting_structure": "a calculated one from the Alexandria database"}, "ground_state": {"method": "r²SCAN", "program": "our DFT code", "energy_above_hull_meV_per_atom": 19, "magnetic_order": "ferromagnetic", "kind_of_order_is_decided_in_this_method": false}, "notes_on_the_results": {"notes": ["Within 1.5 eV of the Fermi level the density of states, per eV and atom and averaged over about 0.1 eV, is highest (1.93) at the upper end of that range. Within 1.5 eV of the Fermi level it is lowest (0.58) at −1.25 eV.", "The remaining notes are on the crystal's structure and ground state.", "The magnetic order is undecided, since a rougher run with opposed spins, which are slight within the atomic spheres, ended near or below parallel spins and wasn't followed up. DFT often gives a metal weak moments that the real one lacks, so this one's may not be real."]}, "run_times": {"this_property": ["Our DFT code, r²SCAN single point with density of states (6 atoms, 300 k-points, 1,944-point k-mesh for the density of states, spin-polarised): 29 s on 16 vCPUs (AMD EPYC)."]}}